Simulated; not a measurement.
{"formula": "Y3Fe2Sn4", "space_group": "P-1", "property": "orbital make-up of the electronic states", "method": {"name": "r²SCAN, with Löwdin's projections of the states", "program": "our DFT code", "known_error": "In our tests on 61 crystals, our DFT code and VASP agreed within 0.05 eV on a centre and 1 point on a share nine times in ten, but another choice of orbitals often changes a share by 10 to 60% of itself, and typically moves a centre by 0.1 eV, or by 0.3 for an early metal's d and 0.7 for a metal's p."}, "notes": ["Our DFT code projects the states on free atoms' orbitals, made orthogonal by Löwdin's method, and our own script averages over energy, so counts and shares are approximate.", "A shell's centre is the mean energy of the middle 80% of its filled states, over all its element's atoms, and its marks are the means around their 10% and 90% points. Its count includes its share of the bonds, so a formally empty shell has one too.", "Energies are from the Fermi level, and states are counted down to −12 eV, or −17 for Y 4d, Sn 5s and Sn 5p. A shell may have gaps between its marks, so its centre is a mean and needn't be a level. Weight in a distant band can pull a mark far out, and the centre too.", "Densities of states are of both spins, and are converged to about 5%, except beside narrow peaks and in dips. Those at the Fermi level are averaged over about 0.1 eV, so beside a steep edge they take in its tail.", "The rest of the states lies in shells that aren't named, such as most elements' outer s, or in no orbital, as between the atoms. Most metals' empty p shells aren't projected on, so their neighbours' counts and shares take in part of that weight.", "The d shell of Y is wide enough to take in part of the neighbours' states, so its weight in the filled states and at the Fermi level can be too high.", "These states are calculated without spin–orbit coupling, which would split Sn 5p.", "The remaining notes are on the crystal's structure and ground state.", "r²SCAN puts the magnetic metals Cr, Fe and Co too low in energy beside many of their compounds, so one that has been made can seem unstable, most of all where that element is among its competing phases.", "r²SCAN can give a metal moments that are too large, or that the real one lacks, and can choose the wrong order."], "caution": "The crystal's structure or ground state is in some doubt; see the notes after the results.", "values": {"filled_shells": {"Y 4d": {"electrons_per_atom": 2.1, "centre_eV": -2.22, "lower_mark_eV": -6.7, "upper_mark_eV": -0.4}, "Fe 3d": {"electrons_per_atom": 6.7, "centre_eV": -2.65, "lower_mark_eV": -4.1, "upper_mark_eV": -0.8}, "Sn 5s": {"electrons_per_atom": 1.4, "centre_eV": -7.8, "lower_mark_eV": -9.4, "upper_mark_eV": -4.2}, "Sn 5p": {"electrons_per_atom": 3.0, "centre_eV": -2.72, "lower_mark_eV": -5.5, "upper_mark_eV": -1.0}}, "states_at_the_fermi_level_per_eV_per_atom": 0.38, "mean_states_per_eV_per_atom_in_ranges_from_the_fermi_level": {"−1.5 to 0 eV": 0.67, "−0.3 to 0 eV": 0.39, "0 to 0.3 eV": 0.45, "0 to 1.5 eV": 0.63}, "shares_at_the_fermi_level_percent": {"Y 4d": 45, "Fe 3d": 32, "Sn 5p": 16, "Sn 5s": 1, "the rest": 6}, "states_at_the_fermi_level_per_eV_per_atom_of_its_element": {"Y 4d": 0.52, "Fe 3d": 0.55, "Sn 5s": 0.01, "Sn 5p": 0.14}}, "structure": {"cell": {"a": 4.399, "b": 6.209, "c": 8.617, "alpha": 105.56, "beta": 90.43, "gamma": 109.62}, "sites": [["Y", "1a", 0, 0, 0], ["Y", "2i", 0.3657, 0.7456, 0.3079], ["Fe", "2i", 0.3417, 0.5858, 0.601], ["Sn", "2i", 0.0533, 0.161, 0.3846], ["Sn", "2i", 0.3012, 0.5934, 0.9147]], "relaxed_in": "r²SCAN", "starting_structure": "a guess, made by putting other elements into a structure that a learned potential had relaxed, and scaling its cell"}, "ground_state": {"method": "r²SCAN", "program": "our DFT code", "energy_above_hull_meV_per_atom": 85, "magnetic_order": "antiferromagnetic"}, "notes_on_the_results": {"notes": ["Within 1.5 eV of the Fermi level the density of states, per eV and atom and averaged over about 0.1 eV, is highest (0.91) at −1.25 eV. Within 1.5 eV of the Fermi level it is lowest (0.38) at +0.50 eV.", "The remaining notes are on the crystal's structure and ground state.", "The crystal's relaxation began in space group C2/m with 9 atoms in the primitive cell, and didn't keep that symmetry.", "Against the structure on which the magnetic orders were first compared, the lowest one's relaxation strains the crystal by up to 2.7% and shifts atoms by up to 0.25 Å."]}, "run_times": {"this_property": ["Our DFT code, r²SCAN single point with density of states (18 atoms, 150 k-points, 768-point k-mesh for the density of states, spin-polarised): 3.0 min on 16 vCPUs (AMD EPYC)."]}}